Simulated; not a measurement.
{"formula": "Na3CeSc2S6", "space_group": "C2/m", "property": "effective masses", "method": {"name": "r²SCAN without spin–orbit coupling or phonons, as the bare bands' conductivity masses, averaged over each edge's carriers at 300 K", "program": "The DFT code and BoltzTraP2 26.3.1", "known_error": "We have no test on magnets or on bands as narrow as its holes', whose masses depend strongly on the functional, and whose real carriers often hop as small polarons."}, "notes": ["A carrier's mass is the harmonic mean over directions.", "The distance to the next band is the least at one k-point, among the states within 0.1 eV of the edge.", "A density-of-states mass is that of one band with both spins which would hold as many carriers.", "The moments are held in their order, which a real crystal may have lost at 300 K. Another order, even of nearly the same energy, can halve or double a heavy mass.", "Values are capped at 50 mₑ. A heavier mass is only rough, and the interpolation's noise can make it far too light.", "Coordinates of k are in the reciprocal axes of the conventional cell.", "The remaining notes are on the crystal's structure and ground state.", "r²SCAN leaves the 4f electron of trivalent Ce at the Fermi level, which can make an insulator a metal. A partly filled 4f shell has several states in r²SCAN, and a calculation can end in one that is up to 0.1 eV per atom above the lowest.", "Beside the open 4f shell of trivalent Ce, Eu or Yb, the gap in r²SCAN usually opens at the 4f levels, and was 4 to 8 times too narrow in our tests on five oxides.", "r²SCAN can choose the wrong magnetic order, or give one to a crystal that really has none."], "caution": "Some of these results are doubtful; see the notes after them.", "structure": {"cell": {"a": 6.757, "b": 11.711, "c": 6.971, "beta": 109.01}, "sites": [["Na", "2a", 0, 0, 0], ["Na", "4g", 0, 0.3359, 0], ["Ce", "2d", 0, 0.5, 0.5], ["Sc", "4h", 0, 0.1674, 0.5], ["S", "4i", 0.2191, 0, 0.7233], ["S", "8j", 0.2523, 0.3222, 0.7219]], "relaxed_in": "r²SCAN", "starting_structure": "a calculated one from the Alexandria database"}, "values": {"electron_mass_mₑ": 0.91, "electron_masses_by_direction_mₑ": {"along b": 0.81, "at 9° from the normal to the bc plane": 0.86, "at 9° from c": 1.1}, "electron_density_of_states_mass_mₑ": 1.0, "effective_density_of_conduction_states_at_300_K_per_cm3": 2.7e+19, "conduction_bottom_at": "zone-boundary point k = (0, 1, 0)", "distance_to_the_next_conduction_band_of_its_spin_eV": 0.2, "distance_to_the_conduction_bottom_of_the_other_spin_eV": 0.05, "hole_mass_mₑ": "over 50", "hole_masses_by_direction_mₑ": {"at 10° from [10−1]": "over 50", "along b": "over 50", "at 12° from [101]": "over 50"}, "hole_density_of_states_mass_mₑ": 22, "effective_density_of_valence_states_at_300_K_per_cm3": 2.6e+21, "valence_top_at": "Γ", "distance_to_the_next_valence_band_of_its_spin_eV": 1.99, "distance_to_the_valence_top_of_the_other_spin_eV": 1.96}, "ground_state": {"method": "r²SCAN", "program": "dft", "energy_above_hull_meV_per_atom": 24, "magnetic_order": "ferromagnetic", "kind_of_order_is_decided_in_this_method": false}, "notes_on_the_results": {"notes": ["The valence band comes within 0.02 eV of its top at the zone-boundary point k = (0, 1, 0) too.", "Holes, whose edge lies at Γ: 220 mₑ at 10° from [10−1], 320 along b and 400 at 12° from [101], with a harmonic mean of 290. Their band comes within 0.02 eV of that edge at the zone-boundary point k = (0, 1, 0), where the gap counts as direct. Their density-of-states mass, that of one band with both spins which would hold as many carriers as all their valleys do, is 21.9 mₑ. At the edge's own wavevector, the next band of its spin lies 1.99 eV lower. Among the states within 0.1 eV of the edge, that vertical distance is no smaller. The other spin's edge lies about 1.96 eV lower.", "The gap of these bands, 0.41 eV, is well under HSE06's, 2.59, so their edges may be other states than the real ones, or have other shapes.", "The conduction band may be cerium's 4f, which r²SCAN misplaces.", "The remaining notes are on the crystal's structure and ground state.", "The magnetic order is undecided, since the lowest states are too close to rank with confidence."]}, "run_times": {"this_property": ["r²SCAN single point with band energies, 5 runs (12 atoms, 160 k-points, spin-polarised): from 25 s (bands at 287 k-points) to 91 s (bands at 257 k-points) on 16 vCPUs, summing to 4.9 min.", "BoltzTraP2, band interpolation and Boltzmann transport (12 atoms, 7 bands, 576 irreducible k-points): 7 s on 4 vCPUs (Intel Xeon).", "Together these used 79 vCPU-minutes."]}}